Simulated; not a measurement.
{"formula": "Sr3Si2As4", "space_group": "C2/c", "property": "lattice thermal conductivity", "of": {"temperature_K": 600}, "method": {"name": "the phonons' Boltzmann equation with three-phonon, four-phonon and isotope scattering, and wave-like tunnelling between branches, on forces from r²SCAN+rVV10", "program": "The DFT code, phono3py 4.13 and FourPhonon 1.3, with our own scripts for the force constants", "known_error": "In our test of r²SCAN near 300 K on 44 crystals that are bonded in three dimensions, it lay typically 13% above single crystals' measured values and 50% above polycrystals', and one in ten was off by a factor of 2."}, "notes": ["The conductivity is a mean over directions, for the perfect lattice as it is at 0 K, whether or not that survives to this temperature.", "The force constants were fitted to the forces in 78 randomly displaced supercells, with Born charges found by perturbation theory with r²SCAN.", "The strongest bonds set the cubic forces' share, which says little of a loosely held atom.", "The carriers' medians are weighted by the heat that each mode carries, and that of the free path needn't be the product of the other two. These medians follow whichever modes still carry the heat, so more scattering can raise them.", "Branches are counted from the lowest at each wavevector.", "The phonons' mesh has 378 wavevectors, and a listed mode's share of the heat is that of all its equivalent wavevectors together. The modes nearest Γ also stand for the longer waves that the mesh misses, so their shares, and those of the lowest frequencies, depend on the mesh.", "Tunnelling between branches is in the conductivity, and is left out of the shares of the heat and of the medians.", "An element's sites are numbered in the order in which the structure lists them.", "Wavevectors q are in the reciprocal axes of the conventional cell. After ≡ comes the shortest equivalent one.", "The remaining notes are on the crystal's structure and ground state.", "The gap in r²SCAN+rVV10 is typically 20 to 30% too narrow, by our tests."], "values": {"conductivity_W_per_m_K": 1.9, "conductivity_by_axis_W_per_m_K": {"a": 1.9, "b": 1.6, "c": 1.8}, "principal_conductivities_W_per_m_K": [1.6, 1.7, 2.2], "isotopically_pure_conductivity_W_per_m_K": 1.9, "conductivity_in_100_nm_grains_W_per_m_K": 1.5, "conductivity_by_axis_within_one_100_nm_grain_W_per_m_K": {"a": 1.6, "b": 1.3, "c": 1.4}, "frequency_below_which_heat_is_carried_in_100_nm_grains_cm-1": {"50%": 55, "90%": 120}, "percent_of_heat_by_the_lowest_three_branches_in_100_nm_grains": 59, "lattice_thermal_diffusivity_mm2_per_s": 1.2, "isochoric_heat_capacity_MJ_per_m3_K": 1.52, "heat_carriers": {"median_free_path_nm": 17, "median_speed_km_per_s": 2.3, "median_lifetime_ps": 5.7, "percent_of_heat_capacity_that_carries_half_the_heat": 1.2}, "frequency_below_which_heat_is_carried_cm-1": {"50%": 47, "90%": 114}, "percent_of_heat_by_frequency_cm-1": {"0 to 20": 11, "20 to 40": 31, "40 to 60": 23, "60 to 80": 12, "80 to 100": 8, "100 to 120": 7, "120 to 140": 4, "over 140": 4}, "percent_of_heat_by_branch": {"1": 31, "2": 19, "3": 18, "4": 4, "5": 2, "6": 1, "7 to 54": 26}, "modes_that_carry_the_most_heat": [{"branch": 1, "at": "q = (0, 1/3, 0)", "equivalent_wavevectors": 2, "frequency_cm-1": 15, "speed_km_per_s": 2.3, "lifetime_ps": 90, "percent_of_heat": 2.9}, {"branch": 2, "at": "q = (0, 0, 1/9)", "equivalent_wavevectors": 2, "frequency_cm-1": 14, "speed_km_per_s": 2.3, "lifetime_ps": 110, "percent_of_heat": 2.9}, {"branch": 1, "at": "q = (0, 0, 1/9)", "equivalent_wavevectors": 2, "frequency_cm-1": 14, "speed_km_per_s": 2.3, "lifetime_ps": 110, "percent_of_heat": 2.9}, {"branch": 3, "at": "q = (1/7, 0, 0)", "equivalent_wavevectors": 2, "frequency_cm-1": 28, "speed_km_per_s": 4.5, "lifetime_ps": 26, "percent_of_heat": 2.6}, {"branch": 1, "at": "q = (1/7, 1/3, 0)", "equivalent_wavevectors": 4, "frequency_cm-1": 23, "speed_km_per_s": 2.5, "lifetime_ps": 39, "percent_of_heat": 2.3}, {"branch": 3, "at": "q = (1/7, 0, −1/9)", "equivalent_wavevectors": 2, "frequency_cm-1": 26, "speed_km_per_s": 4.4, "lifetime_ps": 20, "percent_of_heat": 1.8}, {"branch": 3, "at": "q = (0, 1/3, 1/9)", "equivalent_wavevectors": 4, "frequency_cm-1": 38, "speed_km_per_s": 4.1, "lifetime_ps": 12, "percent_of_heat": 1.8}, {"branch": 3, "at": "q = (0, 1/3, 0)", "equivalent_wavevectors": 2, "frequency_cm-1": 31, "speed_km_per_s": 4.5, "lifetime_ps": 12, "percent_of_heat": 1.6}], "heat_capacity_weighted_anharmonic_linewidth_percent_of_frequency": 2.4, "cubic_forces_at_classical_thermal_displacements_percent_of_harmonic": 27, "four_phonon_percent_of_heat_carrying_phonons_scattering": 13, "tunnelling_percent_of_conductivity": 15}, "structure": {"cell": {"a": 9.197, "b": 16.824, "c": 7.373, "beta": 122.49}, "sites": [["Sr", "4e", 0, 0.0582, 0.25], ["Sr", "4e", 0, 0.5655, 0.25], ["Sr", "4e", 0, 0.8136, 0.25], ["Si", "8f", 0.1514, 0.3209, 0.3441], ["As", "8f", 0.245, 0.4334, 0.2523], ["As", "8f", 0.2467, 0.1968, 0.2816]], "relaxed_in": "r²SCAN+rVV10", "starting_structure": "a measured one from the Crystallography Open Database"}, "ground_state": {"method": "r²SCAN+rVV10", "program": "dft", "energy_above_hull_meV_per_atom": 0, "magnetic_order": "none"}, "notes_on_the_results": {"notes": ["The direction of the lowest principal value lies along b.", "The conductivity would be 15% higher without four-phonon scattering, and unchanged in the relaxation-time approximation.", "Our own correction for the longest sound waves, which phono3py's mesh samples poorly, gives 11% of the conductivity.", "The grains' walls are taken to scatter every phonon. The conductivity in grains includes 0.28 W/(m K) of tunnelling, which was calculated again with the walls' scattering added to the modes' widths. The values by axis within one grain include tunnelling.", "Tunnelling isn't calculated again for the mean values without four-phonon scattering and with one isotope of each element, but is held at 0.28 W/(m K).", "By the fitted force constants, the lowest optical mode at Γ is 57 cm⁻¹, with 48% of its kinetic energy on Sr (23% on Sr3 and 15% on Sr2) and 48% on As (27% on As2 and 20% on As1); and the lowest mode of the waves that double the cell, at the zone-boundary point q = (1, 0, 0) ≡ (0, 1, 0), is 43 cm⁻¹, with 45% of its kinetic energy on As (34% on As2 and 11% on As1), 45% on Sr (34% on Sr3) and 10% on Si. A mode can be low because its atoms are heavy, so these shares needn't show which atom is held most loosely.", "A separate calculation of its harmonic spectrum, by frozen waves, found no imaginary mode at its own wavevectors."]}, "run_times": {"this_property": ["Drawing of randomly displaced supercells: 2 s on 4 vCPUs (Intel Xeon).", "r²SCAN+rVV10 single point, 4 runs: from 3 s (90 atoms, 4 k-points) to 3 s (54 atoms, 18 k-points) on one H100 GPU, summing to 13 s.", "r²SCAN+rVV10 single point, 8 runs: from 13 s (54 atoms, 4 k-points) to 83 s (90 atoms, 12 k-points) on 16 vCPUs, summing to 4.6 min.", "r²SCAN+rVV10 single point, 70 runs: from 21 s (54 atoms, 4 k-points) to 3.8 min (90 atoms, 6 k-points) on 4 vCPUs, summing to 90 min.", "r²SCAN DFPT permittivity and Born charges with their ground state (18 atoms, 48 k-points, further k-points of its own for the field's response): 6 s on one H100 GPU.", "phono3py and FourPhonon, phonon Boltzmann transport with three-phonon scattering and randomly sampled four-phonon processes, after a fit of force constants to given forces (18 atoms, 378 three-phonon q-points): 6.8 min on 16 vCPUs (Intel Xeon).", "Together these used 9.0 vCPU-hours and 19 s of an H100."]}}